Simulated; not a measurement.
{"formula": "YAg3Sc2Te6", "space_group": "C2/m", "property": "orbital make-up of the electronic states", "method": {"name": "r²SCAN+rVV10, with Löwdin's projections of the states", "program": "our DFT code", "known_error": "In our tests on 61 crystals, our DFT code and VASP agreed within 0.05 eV on a centre and 1 point on a share nine times in ten, but another choice of orbitals often changes a share by 10 to 60% of itself, and typically moves a centre by 0.1 eV, or by 0.3 for an early metal's d and 0.7 for a metal's p."}, "notes": ["Our DFT code projects the states on free atoms' orbitals, made orthogonal by Löwdin's method, and our own script averages over energy, so counts and shares are approximate.", "A shell's centre is the mean energy of the middle 80% of its filled states, over all its element's atoms, and its marks are the means around their 10% and 90% points. Its count includes its share of the bonds, so a formally empty shell has one too.", "Energies are from the valence-band top, and states are counted down to −12 eV, or −17 for Y 4d, Sc 3d, Te 5s and Te 5p. A shell may have gaps between its marks, so its centre is a mean and needn't be a level. Weight in a distant band can pull a mark far out, and the centre too.", "The shares of the highest filled and the lowest empty state are means over any states that are degenerate with them. Those within 0.3 eV can differ, since a flatter band nearby can outweigh that state.", "The rest of the states lies in shells that aren't named, such as most elements' outer s, or in no orbital, as between the atoms. Most metals' empty p shells aren't projected on, so their neighbours' counts and shares take in part of that weight.", "The d shells of Y and Sc are wide enough to take in part of the neighbours' states, so their weight in the filled states can be too high.", "These states are calculated without spin–orbit coupling, which would split Te 5p.", "The remaining notes are on the crystal's structure and ground state.", "r²SCAN+rVV10 puts Cu's and Ag's filled d levels too high, so such a compound's gap is typically 0.6 to 1.1 eV too narrow, and can close.", "With spin–orbit coupling a gap in r²SCAN+rVV10 is usually too narrow, so it needn't be nearer the real one than the gap without."], "structure": {"cell": {"a": 7.364, "b": 12.762, "c": 7.355, "beta": 109.26}, "sites": [["Ag", "2a", 0, 0, 0], ["Ag", "4g", 0, 0.3398, 0], ["Y", "2d", 0, 0.5, 0.5], ["Sc", "4h", 0, 0.1679, 0.5], ["Te", "4i", 0.2351, 0, 0.7462], ["Te", "8j", 0.246, 0.1729, 0.2541]], "relaxed_in": "r²SCAN+rVV10", "starting_structure": "a calculated one from the Alexandria database"}, "values": {"filled_shells": {"Ag 4d": {"electrons_per_atom": 9.9, "centre_eV": -4.02, "lower_mark_eV": -4.7, "upper_mark_eV": -2.5}, "Y 4d": {"electrons_per_atom": 1.9, "centre_eV": null, "lower_mark_eV": null, "upper_mark_eV": -1.1}, "Sc 3d": {"electrons_per_atom": 1.6, "centre_eV": -2.52, "lower_mark_eV": null, "upper_mark_eV": -1.0}, "Te 5s": {"electrons_per_atom": 1.8, "centre_eV": -11.18, "lower_mark_eV": -11.7, "upper_mark_eV": -9.2}, "Te 5p": {"electrons_per_atom": 4.7, "centre_eV": -2.75, "lower_mark_eV": -4.7, "upper_mark_eV": -0.9}}, "shares_within_0.3_eV_of_the_valence_band_top_percent": {"Te 5p": 82, "Ag 4d": 10, "Sc 3d": 4, "Y 4d": 1, "the rest": 2}, "shares_within_0.3_eV_of_the_conduction_band_bottom_percent": {"Sc 3d": 65, "Y 4d": 15, "Te 5p": 5, "Ag 4d": 1, "the rest": 13}, "shares_of_the_highest_filled_state_percent": {"Te 5p": 86, "Ag 4d": 11, "the rest": 2}, "shares_of_the_lowest_empty_state_percent": {"Sc 3d": 61, "Y 4d": 16, "Te 5p": 3, "Ag 4d": 2, "the rest": 18}}, "ground_state": {"method": "r²SCAN+rVV10", "program": "our DFT code", "energy_above_hull_meV_per_atom": 65, "magnetic_order": "none"}, "notes_on_the_results": {"notes": ["Part of Y 4d lies far down, among the s bands, which pull its lower mark down to −9.7 eV, and can pull its centre too, which comes out at −3.30 eV, so neither is given as a value.", "Part of Sc 3d lies far down, among the s bands, which pull its lower mark down to −7.2 eV, so that isn't given as a value."]}, "run_times": {"this_property": ["Our DFT code, r²SCAN+rVV10 single point with density of states (12 atoms, 5×5×5 k-mesh, 648-point k-mesh for the density of states): 44 s on 16 vCPUs (AMD EPYC)."]}}